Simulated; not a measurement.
{"formula": "Rh2VSi", "space_group": "Cmcm", "property": "Bader charges", "method": {"name": "r²SCAN, with Bader's analysis of the density", "program": "our DFT code", "known_error": "In our tests on over 100 crystals, our DFT code's and VASP's mean charges of an element differed by 0.01 e in the median, and by about 0.3 e at most, in perchlorates, where our DFT code's match a calculation with all the electrons."}, "notes": ["A Bader charge is not an oxidation state: in a salt it's usually smaller, and in an alloy it also counts how the atoms share the space.", "Our own script averages the atoms' charges, and gives any maximum of the density on a bond between two like atoms of a non-metal or metalloid to those atoms.", "Electrons between the atoms, as in an electride, count as an atom's unless the density has a maximum there.", "The remaining notes are on the crystal's structure and ground state.", "r²SCAN can give a metal moments that are too large, or that the real one lacks, and can choose the wrong order."], "values": {"mean_charges_e": {"Rh": -0.88, "V": 1.18, "Si": 0.57}, "mean_basin_volumes_Å3": {"Rh": 16.5, "V": 9.7, "Si": 10.8}}, "structure": {"cell": {"a": 2.836, "b": 10.599, "c": 7.128}, "sites": [["Rh", "8f", 0, 0.1291, 0.0464], ["V", "4c", 0, 0.4711, 0.25], ["Si", "4c", 0, 0.7562, 0.25]], "relaxed_in": "r²SCAN", "starting_structure": "a calculated one from the Alexandria database"}, "ground_state": {"method": "r²SCAN", "program": "our DFT code", "energy_above_hull_meV_per_atom": 18, "magnetic_order": "antiferromagnetic"}, "run_times": {"this_property": ["Our DFT code, r²SCAN single point with Bader charges (16 atoms, 480 k-points, spin-polarised): 41 s on 16 vCPUs (AMD EPYC)."]}}